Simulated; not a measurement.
{"formula": "Ca3Mg2Cu2Sb4", "space_group": "P-3m1", "property": "phonon spectrum", "method": {"name": "harmonic phonons by finite displacements in r²SCAN+rVV10", "program": "The DFT code for the forces and phonopy 4.13 for the interpolation, with our own scripts for the force constants and sums", "known_error": "In our tests of r²SCAN on insulators without moments, the highest optical frequency at Γ, without any longitudinal shift, was typically 1.3% from the measured one (91 crystals) and the entropy at 298 K 1.2% (62), with nine in ten within about 6 and 4%, but one soft polar mode was 30% too low."}, "notes": ["The force constants are from frozen waves at 4 distinct wavevectors, on a superlattice that is at least 9 Å across.", "The LO–TO splitting is from Born charges and ε∞ found by perturbation theory with r²SCAN.", "On a superlattice under 10 Å across the displacements may be off by 5% or more, since it has few of the long waves on which they rest.", "The sums over the modes are given whether or not the crystal survives to each temperature, and leave out anharmonicity and thermal expansion.", "An instability between the calculated wavevectors could be missed, as could a weak one to a uniform strain.", "The Debye temperature is that of a Debye spectrum with the same mean frequency, and can lie far from the usual one, which rests on the sound waves.", "The dispersion's lines are in the reciprocal axes of the conventional cell, and run from Γ up to the wave that doubles the primitive cell. A point with * is interpolated, which is least sure for the lowest branches, and can make a real mode imaginary. At ζ = 0 the longitudinal modes have their shift for that direction. On a superlattice under 10 Å across, a low mode with * can be off by half or more, as one was in our test of HfVGe.", "The values leave out spin–orbit coupling.", "The remaining notes are on the crystal's structure and ground state.", "With spin–orbit coupling a gap in r²SCAN+rVV10 is usually too narrow, so it needn't be nearer the real one than the gap without."], "caution": "The crystal's structure or ground state is in some doubt; see the notes after the results.", "values": {"has_imaginary_modes": false, "highest_frequency_cm-1": 300, "optical_frequencies_at_gamma_cm-1": [51, 51, 52, 52, 56, 64, 78, 78, 79, 88, 120, 140, 140, 151, 151, 151, 151, 163, 184, 184, 185, 185, 207, 222, 236, 250, 250, 261, 269, 269], "frequencies_at_zone_boundary_cm-1": {"A": [27, 27, 28, 28, 39, 41, 65, 65, 69, 70, 75, 75, 96, 119, 140, 140, 149, 149, 152, 152, 184, 184, 185, 185, 201, 213, 217, 237, 250, 250, 266, 269, 269], "L": [55, 55, 71, 73, 75, 77, 80, 84, 86, 90, 114, 119, 126, 132, 137, 144, 146, 146, 148, 153, 161, 171, 177, 180, 186, 188, 191, 213, 214, 243, 270, 282, 300], "M": [55, 59, 65, 73, 76, 76, 83, 85, 86, 90, 114, 118, 127, 133, 135, 143, 146, 147, 149, 152, 162, 171, 175, 181, 186, 188, 191, 213, 214, 243, 270, 282, 300]}, "dispersion_cm-1": {"(ζ, 0, 0)": {"ζ = 0": [0, 0, 0, 51, 51, 52, 52, 56, 64, 78, 78, 79, 88, 120, 140, 140, 151, 151, 151, 162, 163, 184, 185, 185, 193, 207, 222, 236, 250, 261, 263, 269, 269], "ζ = 1/4*": [46, 52, 56, 60, 60, 67, 72, 78, 83, 93, 97, 99, 107, 115, 136, 144, 146, 148, 156, 158, 163, 175, 184, 185, 189, 192, 198, 216, 233, 247, 270, 278, 290], "ζ = 1/2": [55, 59, 65, 73, 76, 76, 83, 85, 86, 90, 114, 118, 127, 133, 135, 143, 146, 147, 149, 152, 162, 171, 175, 181, 186, 188, 191, 213, 214, 243, 270, 282, 300]}, "(ζ, ζ, 0)": {"ζ = 0": [0, 0, 0, 51, 51, 52, 52, 56, 64, 78, 78, 79, 88, 120, 140, 140, 151, 151, 151, 162, 163, 184, 185, 185, 193, 207, 222, 236, 250, 261, 263, 269, 269], "ζ = 1/3*": [64, 64, 77, 77, 79, 86, 86, 88, 91, 109, 112, 112, 130, 130, 140, 140, 145, 148, 150, 155, 155, 167, 167, 175, 175, 191, 198, 208, 208, 257, 281, 281, 285], "ζ = 1/2": [55, 59, 65, 73, 76, 76, 83, 85, 86, 90, 114, 118, 127, 133, 135, 143, 146, 147, 149, 152, 162, 171, 175, 181, 186, 188, 191, 213, 214, 243, 270, 282, 300]}, "(0, 0, ζ)": {"ζ = 0": [0, 0, 0, 51, 51, 52, 52, 59, 64, 78, 78, 80, 88, 120, 140, 140, 151, 151, 151, 151, 184, 184, 185, 185, 204, 207, 223, 236, 250, 250, 266, 269, 269], "ζ = 1/4*": [14, 14, 21, 40, 40, 54, 61, 61, 66, 74, 76, 76, 93, 120, 140, 140, 150, 150, 151, 151, 184, 184, 185, 185, 202, 210, 221, 236, 250, 250, 266, 269, 269], "ζ = 1/2": [27, 27, 28, 28, 39, 41, 65, 65, 69, 70, 75, 75, 96, 119, 140, 140, 149, 149, 152, 152, 184, 184, 185, 185, 201, 213, 217, 237, 250, 250, 266, 269, 269]}}, "density_of_states": {"bin_width_cm-1": 20, "percent_of_modes": [0, 1, 6, 14, 11, 8, 6, 16, 9, 11, 5, 2, 3, 4, 5]}, "mean_frequency_cm-1": 147, "mean_frequency_by_element_cm-1": {"Ca": 153, "Mg": 234, "Cu": 119, "Sb": 112}, "debye_temperature_of_the_mean_frequency_K": 282, "widest_gap_cm-1": 0, "zero_point_energy_meV_per_atom": 27.3, "vibrational_free_energy_meV_per_atom": {"50 K": 27, "100 K": 22, "200 K": 0, "298 K": -34, "600 K": -179, "1000 K": -431}, "vibrational_entropy_J_per_K_mol_atoms": {"50 K": 4.7, "100 K": 13.8, "200 K": 27.8, "298 K": 37.1, "600 K": 54.0, "1000 K": 66.7}, "isochoric_heat_capacity_J_per_K_mol_atoms": {"50 K": 8.9, "100 K": 17.3, "200 K": 22.4, "298 K": 23.7, "600 K": 24.6, "1000 K": 24.8}, "isochoric_specific_heat_at_298_K_J_per_g_K": 0.334, "mean_on_site_force_constant_N_per_m": {"Ca": 58, "Mg": 84, "Cu": 63, "Sb": 110}, "rms_displacement_along_one_axis_at_298_K_Å": {"Ca": 0.106, "Mg": 0.108, "Cu": 0.123, "Sb": 0.095}, "rms_displacement_along_one_axis_at_0_K_Å": {"Ca": 0.055, "Mg": 0.059, "Cu": 0.052, "Sb": 0.039}, "rms_displacement_by_axis_at_298_K_Å": {"Ca": {"c": 0.1, "perpendicular to c": 0.109}, "Mg": {"c": 0.111, "perpendicular to c": 0.107}, "Cu": {"c": 0.159, "perpendicular to c": 0.099}, "Sb": {"c": 0.103, "perpendicular to c": 0.09}}}, "structure": {"cell": {"a": 4.508, "c": 15.697}, "sites": [["Ca", "1a", 0, 0, 0], ["Ca", "2c", 0, 0, 0.2564], ["Mg", "2d", "1/3", "2/3", 0.4381], ["Cu", "2d", "1/3", "2/3", 0.8702], ["Sb", "2d", "1/3", "2/3", 0.1278], ["Sb", "2d", "1/3", "2/3", 0.6244]], "relaxed_in": "r²SCAN+rVV10", "starting_structure": "a calculated one from the Alexandria database"}, "ground_state": {"method": "r²SCAN+rVV10", "program": "dft", "energy_above_hull_meV_per_atom": 13, "magnetic_order": "none"}, "notes_on_the_results": {"notes": ["The optical frequencies at Γ are without the shift of the longitudinal modes, which takes none above the highest.", "The zone's boundary is listed only where a wave doubles the cell. The softest mode there has 56% of its kinetic energy on Sb, 27% on Cu and 17% on Ca, and moves the atoms mostly perpendicular to c.", "The spectrum has no gap wider than 6 cm⁻¹.", "The remaining notes are on the crystal's structure and ground state.", "In r²SCAN+rVV10, a gap as narrow as this crystal's is often half the real one, or less."]}, "run_times": {"this_property": ["r²SCAN+rVV10 single point (11 atoms, 288 k-points): 17 s on 4 vCPUs (AMD EPYC).", "r²SCAN+rVV10 single point, 42 runs: from 24 s (11 atoms, 288 k-points) to 69 s (22 atoms, 144 k-points) on 16 vCPUs (AMD EPYC), summing to 36 min.", "r²SCAN DFPT permittivity and Born charges with their ground state (11 atoms, 98 k-points, 300-point k-mesh for the density and further k-points of its own for the field's response): 1.9 min on 16 vCPUs (AMD EPYC).", "phonopy, phonon spectrum and thermal properties from given force constants (11 atoms): 3 s on 4 vCPUs (AMD EPYC).", "phonopy, phonon density of states from given force constants (11 atoms): 3 s on 4 vCPUs (AMD EPYC).", "phonopy, phonon dispersion from given force constants (11 atoms): 2 s on 4 vCPUs (AMD EPYC).", "Together these used 10 vCPU-hours."]}}